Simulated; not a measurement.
{"formula": "LiNbO3", "space_group": "R-3", "property": "band gap under pressure", "method": {"name": "r²SCAN, from cells of slightly less and more volume with the shape and atoms relaxed, at 0 K", "program": "dft", "known_error": "In our tests of r²SCAN on nine mostly stiff crystals without moments, the gap's dE/d ln V was on average 1.0 eV from the measured one and its dE/dP 7 meV per GPa, though a soft crystal's error per GPa can be many times that."}, "notes": ["The remaining notes are on the crystal's structure and ground state.", "A real form can lie above another if it is made at high pressure or temperature. DFT can also misrank two forms, as r²SCAN puts rutile above anatase, and hcp Co above bcc.", "In a wide-gap oxide of Ti, V, Nb, Ta, Mo or W, the gap in r²SCAN is typically 0 to 15% below the measured edge of absorption, by our tests."], "caution": "Some of these results are doubtful; see the notes after them.", "values": {"gap_slope_with_pressure_meV_per_GPa": -4.3, "gap_slope_with_log_volume_eV": 0.35, "least_direct_gap_slope_with_log_volume_eV": 0.4, "hydrostatic_bulk_modulus_GPa": 83.3}, "measured": ["Measured on LiNbO3 (R3c): bulk modulus 112 GPa."], "structure": {"cell": {"a": 5.209, "c": 14.219}, "sites": [["Li", "6c", 0, 0, 0.1433], ["Nb", "6c", 0, 0, 0.3562], ["O", "18f", 0.029, 0.3173, 0.2556]], "relaxed_in": "r²SCAN", "starting_structure": "a measured one from the Crystallography Open Database"}, "ground_state": {"method": "r²SCAN", "program": "dft", "energy_above_hull_meV_per_atom": 31, "band_gap_eV": 4.42, "magnetic_order": "none"}, "notes_on_the_results": {"notes": ["With 2% less and more volume (steps of 0.02 in ln V), and the shape and atoms relaxed, the pressure changes by +1.76 and −1.58 GPa, which is a bulk modulus of 83.3 GPa. Each 1% of volume changes a by 0.22% and c by 0.57%.", "The r²SCAN gap changes by −8 meV when squeezed and by +6 meV when stretched, so dE/d ln V is 0.35 eV and dE/dP is −4.3 meV per GPa.", "The least direct gap changes by −9 meV when squeezed and by +7 meV when stretched, so its dE/d ln V is 0.40 eV and its dE/dP is −4.8 meV per GPa.", "A slope of under 1 eV in the volume is within the method's error, so even its sign is unsure.", "The remaining notes are on the crystal's structure and ground state.", "The crystal lies 31 meV per atom above another structure of this formula, a measured one (COD 2101175) in space group R3c."]}, "run_times": {"this_property": ["r²SCAN relaxation in a fixed cell, 5 runs (10 atoms, 7×7×7 k-mesh): from 6 s (3 steps) to 9 s (6 steps) on 16 vCPUs (AMD EPYC), summing to 39 s.", "r²SCAN single point with band energies, 3 runs (10 atoms, 98 k-points, bands at 54 k-points): 4 to 6 s each on 4 vCPUs, summing to 14 s.", "Together these used 11 vCPU-minutes."]}}